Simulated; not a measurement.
{"material": "amorphous SiO₂/largely crystalline HfO₂ with an oxide layer of 50% Rb and 50% Tb", "family": "dipole layers between amorphous silica and largely crystalline hafnia", "design": {"dopant": "Rb", "codopant": "Tb", "share": 50}, "added_cations_1e14_per_cm2": {"Rb": 3.63, "Tb": 3.63}, "method": "Learned potentials made this structure. NEP89 quenched the two films, and PET-MAD relaxed them, and then, with every mass set to 25 u, melted the middle of the stack at 5000 K, held it at 3200 K for 4.5 ps, cooled it to 1400 K in 9 ps and then to 100 K, and relaxed it. r²SCAN in our DFT code at 500 eV (PAW, Γ point, dipole correction) then relaxed it for up to 12 steps, towards 0.12 eV/Å. Atoms tagged 0 stayed where the potentials put them, and those tagged 2 moved as one body. The undoped stacks' and crystalline oxides' values were calculated beforehand in our DFT code, with the same PAW files. A threshold shift is the vacuum step of a blank, which is the same stack with a layer of HfO₂, less this stack's. The learned potential is poor for open 4f shells, so it melted Y in place of Tb, and only the DFT relaxation tells the two apart. There Tb is trivalent, with its 4f electrons held in the core, so their levels are left out of the gap.", "check_against_measurements": "This method missed its check: for six elements, differences between mean shifts were 0.32 V off, where 0.25 was allowed and predicting no change gives 0.44. That supports a large change's direction, and not its size. The other quantities are unchecked. No measured shift was compared for Rb. No measured shift was compared for Tb.", "limits": "There is no silicon channel, gate metal or fixed charge, and the layer was put at the interface by hand. The potentials have no explicit long-range electrostatics. PET-MAD's energies favour large dipoles more than r²SCAN's do, so it probably exaggerates differences between layers. The slab's free faces can set its gap. The melt's height is fixed by an assumed volume for each oxide, which the added thickness mostly repeats.", "note": "This is one small glass. Its step scatters from glass to glass by 0.6 to 1.2 V, depending on the layer, so only the mean of many is a prediction. A state's shares are as our DFT code divides it among the atoms, and another division would give other shares.", "caution": "Some of these results are doubtful; see the notes after them.", "zero_of_the_shifts": "The blank only adds HfO₂ to HfO₂, which should shift nothing, yet its vacuum step lies 0.26 ± 0.05 V from that of the stack with no layer, for an unknown cause. So the zero of these shifts is unsure by about that much, and those from the blank were mostly more negative than the measured ones.", "threshold_shift_of_all_cells_V": {"mean": -1.155, "standard_error": 0.095, "cells": 125, "mean_from_the_stack_with_no_layer": -0.887}, "r2SCAN": {"vacuum_step_hafnia_less_silica_eV": -1.298, "slab_gap_eV": 3.876, "highest_filled_state_shares": {"O": 0.95, "Si": 0.05, "Hf": 0.0, "Tb": 0.0, "Rb": 0.0}, "lowest_empty_state_shares": {"O": 0.5, "Si": 0.02, "Hf": 0.4, "Tb": 0.04, "Rb": 0.03}, "threshold_shift_V": -0.556, "largest_force_left_eV_per_angstrom": 0.066, "dopants": {"Rb": {"effective_coordination_number": 6.81, "oxygen_bond_angstrom": 2.975, "share_of_its_oxygens_on_Si": 0.43, "share_of_its_oxygens_on_Hf": 0.62}, "Tb": {"effective_coordination_number": 5.66, "oxygen_bond_angstrom": 2.264, "share_of_its_oxygens_on_Si": 0.16, "share_of_its_oxygens_on_Hf": 0.84}}, "Si_O_Si_bridges": 47, "oxygens_on_one_Si": 3, "O_O_bonds": 0}, "structure_from_the_learned_potentials": {"cell_angstrom": [10.5, 10.5, 29.0], "elements": "O O O O O O O O O O Si O O Si O Si O Si Si Si O O Si O Si Si O O O O O O O O O Si Si Si Si O O O O Si Si Si Si O O O O O O Si O Si Si Si O Si Si O O O Si O O O O O O O Hf O O Hf O O O Hf Hf O Hf O Hf Hf Hf Hf O Hf O O Hf O O O Hf Hf Hf O O O O O O O O O O O O Hf Hf O Hf Hf O O O Hf O O Hf O O O O O Hf O O O O O O Hf O O Hf O O O O Hf O O Tb Tb Tb Rb Tb Rb O O Rb O O O Rb O", "tags": "0000001010011001100101110011100000010111111100110101001010111010101111111112112222111122112121221122222111122212112212111111212121221221221122221111111111111111", "positions_angstrom": [[5.554, 1.892, 6.058], [6.562, 4.452, 5.55], [10.26, 9.547, 7.495], [0.335, 1.472, 8.614], [4.855, 10.169, 7.422], [3.696, 0.195, 5.082], [9.754, 4.441, 11.619], [0.95, 10.071, 5.168], [1.434, 8.797, 12.388], [6.982, 8.707, 7.523], [5.445, 3.518, 6.352], [3.371, 7.188, 13.321], [4.651, 0.954, 11.611], [2.313, 3.588, 5.986], [0.058, 5.784, 7.761], [4.27, 6.284, 9.362], [2.998, 3.193, 11.65], [0.138, 5.9, 6.146], [1.889, 1.726, 8.218], [4.627, 7.418, 12.257], [4.656, 7.613, 8.328], [2.516, 6.484, 8.837], [1.729, 7.533, 13.363], [7.957, 3.904, 9.666], [2.177, 0.62, 5.542], [10.296, 10.442, 8.824], [7.245, 4.325, 12.229], [1.975, 0.778, 12.024], [8.6, 2.128, 11.478], [8.821, 9.131, 5.465], [3.919, 3.954, 5.894], [5.776, 3.847, 7.942], [0.394, 7.495, 5.797], [2.238, 0.575, 7.15], [6.264, 9.827, 5.282], [5.61, 10.157, 11.311], [7.304, 8.705, 5.91], [3.336, 1.712, 12.247], [1.08, 5.813, 9.089], [0.714, 6.354, 12.813], [8.871, 0.112, 9.631], [5.985, 5.796, 9.564], [4.071, 6.984, 10.852], [2.784, 3.612, 10.075], [7.601, 5.665, 5.992], [6.919, 4.729, 8.746], [8.603, 0.525, 11.187], [5.02, 9.004, 12.301], [7.612, 5.646, 7.614], [3.912, 4.62, 9.612], [9.173, 5.46, 5.546], [9.91, 0.004, 12.061], [2.057, 3.175, 7.533], [10.387, 9.056, 5.953], [0.834, 9.836, 9.973], [5.102, 0.3, 5.938], [7.346, 5.828, 12.919], [5.566, 8.991, 8.288], [1.335, 4.332, 9.812], [0.947, 10.096, 11.573], [8.359, 3.695, 11.205], [7.103, 7.134, 5.455], [5.958, 6.65, 12.788], [1.957, 2.213, 5.119], [10.078, 6.056, 11.674], [1.336, 4.87, 5.636], [5.687, 9.633, 9.793], [8.62, 6.625, 12.22], [3.501, 2.018, 13.826], [0.099, 6.557, 10.237], [2.807, 2.029, 9.51], [7.175, 10.484, 11.723], [4.713, 2.833, 18.374], [9.9, 1.555, 18.2], [8.083, 9.745, 19.496], [1.317, 7.182, 22.386], [4.92, 5.201, 15.484], [1.647, 2.206, 16.077], [8.316, 5.816, 23.862], [10.067, 4.517, 23.491], [4.819, 1.933, 22.389], [4.819, 5.813, 23.858], [10.09, 5.406, 19.762], [8.372, 6.894, 20.191], [3.15, 3.23, 15.471], [8.568, 8.103, 18.416], [6.565, 9.765, 23.488], [6.569, 4.52, 23.489], [2.882, 6.811, 18.168], [6.606, 0.582, 19.856], [6.565, 8.293, 22.096], [10.046, 4.222, 18.076], [1.316, 1.931, 22.39], [1.367, 6.866, 20.305], [1.315, 8.622, 23.911], [8.315, 0.564, 23.865], [4.588, 8.116, 18.514], [10.042, 0.34, 19.772], [10.065, 9.767, 23.489], [3.068, 3.042, 22.104], [10.067, 3.043, 22.103], [8.314, 8.622, 23.908], [4.82, 3.373, 23.915], [10.221, 6.856, 18.317], [1.289, 9.607, 20.219], [4.672, 6.918, 20.194], [4.911, 4.414, 19.718], [4.813, 0.564, 23.861], [10.067, 8.292, 22.099], [3.067, 8.294, 22.099], [1.296, 1.581, 20.179], [8.316, 7.181, 22.384], [3.062, 5.425, 19.713], [2.903, 9.342, 18.276], [4.816, 7.181, 22.384], [3.068, 4.517, 23.491], [1.385, 4.374, 19.906], [1.317, 5.812, 23.859], [6.585, 1.9, 18.353], [6.64, 5.584, 19.689], [4.776, 7.96, 16.5], [4.778, 1.699, 20.275], [1.29, 8.203, 18.811], [3.163, 4.142, 17.776], [8.318, 3.374, 23.915], [10.232, 9.384, 18.226], [10.064, 5.764, 21.903], [8.377, 1.667, 20.292], [8.317, 1.93, 22.391], [5.046, 9.762, 19.55], [1.316, 3.371, 23.918], [3.059, 0.515, 21.904], [8.196, 8.056, 16.499], [3.067, 5.766, 21.904], [10.062, 0.515, 21.906], [3.035, 0.29, 19.816], [4.816, 8.621, 23.912], [6.564, 0.515, 21.904], [8.419, 3.0, 18.177], [8.236, 4.372, 19.85], [1.314, 0.562, 23.863], [6.568, 5.765, 21.901], [6.569, 3.044, 22.102], [3.065, 9.768, 23.489], [4.901, 2.517, 16.332], [1.55, 7.802, 14.931], [3.184, 6.42, 15.837], [6.525, 6.707, 16.207], [1.285, 2.814, 18.209], [0.357, 2.832, 13.56], [6.554, 3.662, 15.534], [9.524, 0.098, 15.763], [6.534, 7.244, 18.418], [2.121, 4.799, 14.976], [3.288, 10.276, 15.592], [8.344, 2.774, 16.192], [6.836, 4.672, 17.602], [7.576, 5.551, 14.497], [10.086, 5.77, 15.711], [3.194, 1.53, 18.294]]}, "structure_after_r2SCAN": {"cell_angstrom": [10.5, 10.5, 29.0], "elements": "O O O O O O O O O O Si O O Si O Si O Si Si Si O O Si O Si Si O O O O O O O O O Si Si Si Si O O O O Si Si Si Si O O O O O O Si O Si Si Si O Si Si O O O Si O O O O O O O Hf O O Hf O O O Hf Hf O Hf O Hf Hf Hf Hf O Hf O O Hf O O O Hf Hf Hf O O O O O O O O O O O O Hf Hf O Hf Hf O O O Hf O O Hf O O O O O Hf O O O O O O Hf O O Hf O O O O Hf O O Tb Tb Tb Rb Tb Rb O O Rb O O O Rb O", "tags": "0000001010011001100101110011100000010111111100110101001010111010101111111112112222111122112121221122222111122212112212111111212121221221221122221111111111111111", "positions_angstrom": [[5.554, 1.892, 6.058], [6.562, 4.452, 5.55], [10.26, 9.547, 7.495], [0.335, 1.472, 8.614], [4.855, 10.169, 7.422], [3.696, 0.195, 5.082], [9.74, 4.35, 11.596], [0.95, 10.071, 5.168], [1.418, 8.769, 12.382], [6.982, 8.707, 7.523], [5.445, 3.518, 6.352], [3.356, 7.127, 13.273], [4.682, 0.884, 11.497], [2.313, 3.588, 5.986], [0.058, 5.784, 7.761], [4.266, 6.282, 9.349], [3.053, 3.156, 11.625], [0.138, 5.9, 6.146], [1.889, 1.726, 8.218], [4.65, 7.364, 12.248], [4.656, 7.613, 8.328], [2.509, 6.482, 8.848], [1.697, 7.469, 13.303], [8.023, 3.855, 9.541], [2.177, 0.62, 5.542], [10.296, 10.442, 8.824], [7.15, 4.248, 11.97], [2.009, 0.743, 12.0], [8.569, 2.066, 11.422], [8.821, 9.131, 5.465], [3.919, 3.954, 5.894], [5.776, 3.847, 7.942], [0.394, 7.495, 5.797], [2.238, 0.575, 7.15], [6.264, 9.827, 5.282], [5.646, 10.089, 11.304], [7.304, 8.705, 5.91], [3.396, 1.657, 12.173], [1.076, 5.796, 9.082], [0.706, 6.284, 12.742], [8.866, 0.066, 9.618], [5.999, 5.786, 9.58], [4.09, 6.975, 10.838], [2.805, 3.603, 10.064], [7.601, 5.665, 5.992], [6.919, 4.729, 8.746], [8.61, 0.464, 11.171], [5.068, 8.942, 12.318], [7.612, 5.646, 7.614], [3.917, 4.618, 9.578], [9.173, 5.46, 5.546], [9.93, -0.02, 12.046], [2.057, 3.175, 7.533], [10.387, 9.056, 5.953], [0.849, 9.825, 9.954], [5.102, 0.3, 5.938], [7.307, 5.658, 12.793], [5.566, 8.991, 8.288], [1.351, 4.32, 9.815], [0.969, 10.076, 11.55], [8.367, 3.622, 11.086], [7.103, 7.134, 5.455], [5.939, 6.54, 12.824], [1.957, 2.213, 5.119], [10.048, 5.968, 11.633], [1.336, 4.87, 5.636], [5.742, 9.573, 9.795], [8.581, 6.519, 12.174], [3.714, 1.896, 13.726], [0.057, 6.507, 10.21], [2.822, 2.022, 9.494], [7.203, 10.408, 11.747], [4.824, 2.204, 18.187], [9.941, 0.956, 17.96], [8.161, 9.126, 19.284], [1.421, 6.504, 22.175], [4.867, 4.707, 15.328], [1.777, 1.797, 15.853], [8.42, 5.138, 23.651], [10.171, 3.839, 23.28], [4.923, 1.255, 22.178], [4.923, 5.136, 23.647], [10.177, 4.771, 19.533], [8.48, 6.242, 19.991], [3.248, 2.99, 15.421], [8.667, 7.493, 18.238], [6.669, 9.088, 23.277], [6.673, 3.842, 23.278], [3.0, 6.216, 17.931], [6.725, -0.018, 19.652], [6.669, 7.615, 21.885], [10.135, 3.64, 17.801], [1.42, 1.253, 22.179], [1.49, 6.225, 20.084], [1.419, 7.944, 23.7], [8.419, -0.114, 23.654], [4.697, 7.524, 18.351], [10.124, -0.264, 19.553], [10.169, 9.09, 23.278], [3.172, 2.365, 21.894], [10.171, 2.365, 21.892], [8.418, 7.945, 23.697], [4.924, 2.695, 23.704], [10.317, 6.249, 18.124], [1.385, 8.975, 20.03], [4.754, 6.28, 19.993], [5.039, 3.792, 19.502], [4.917, -0.114, 23.65], [10.171, 7.615, 21.888], [3.171, 7.616, 21.888], [1.386, 0.942, 19.949], [8.42, 6.503, 22.173], [3.155, 4.802, 19.48], [3.001, 8.734, 18.088], [4.92, 6.504, 22.173], [3.172, 3.839, 23.28], [1.467, 3.753, 19.682], [1.421, 5.134, 23.648], [6.71, 1.304, 18.137], [6.746, 4.947, 19.491], [4.917, 7.522, 16.34], [4.883, 1.071, 20.063], [1.388, 7.596, 18.622], [3.265, 3.535, 17.644], [8.422, 2.696, 23.704], [10.326, 8.777, 18.045], [10.168, 5.086, 21.692], [8.482, 1.006, 20.116], [8.421, 1.253, 22.18], [5.156, 9.158, 19.354], [1.42, 2.693, 23.707], [3.163, -0.163, 21.693], [8.296, 7.495, 16.333], [3.171, 5.088, 21.694], [10.166, -0.163, 21.694], [3.13, -0.331, 19.601], [4.92, 7.944, 23.701], [6.668, -0.162, 21.694], [8.503, 2.439, 17.81], [8.323, 3.724, 19.578], [1.418, -0.115, 23.652], [6.672, 5.087, 21.69], [6.673, 2.366, 21.89], [3.169, 9.091, 23.278], [5.001, 2.025, 16.16], [1.512, 7.637, 14.879], [3.223, 6.186, 15.579], [6.586, 6.171, 16.043], [1.36, 2.198, 17.997], [0.267, 2.585, 13.618], [6.581, 3.146, 15.213], [9.769, -0.582, 15.519], [6.63, 6.626, 18.253], [2.104, 4.5, 14.929], [3.608, 10.007, 15.465], [8.401, 2.224, 15.837], [6.96, 4.101, 17.3], [7.594, 5.142, 14.297], [10.111, 5.388, 15.506], [3.305, 0.904, 18.071]]}, "notes_on_the_results": {"known_limit": "Where our DFT code holds a lanthanide's 4f shell in the core, it uses pslibrary's PAW files with an added f projector. That projector was set by agreement with VASP, so a repeat in VASP isn't wholly independent. "}, "run_times": ["melt and quench of 2 cells with the learned potential PET-MAD, 64 runs (160 atoms): 2,003 to 4,885 s each on 4 vCPUs (AMD EPYC, Intel Xeon).", "r²SCAN relaxation in our DFT code, 125 runs (160 atoms): 117 to 984 s each on 16 vCPUs (AMD EPYC, Intel Xeon).", "HSE06 single point in our DFT code, 4 runs (160 atoms): 508 to 634 s each on 16 vCPUs (AMD EPYC)."]}